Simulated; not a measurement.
{"formula": "Mg3Cu2Zn2P4", "space_group": "P-3m1", "property": "Seebeck coefficient against doping and temperature", "of": {"carriers": "electrons"}, "method": {"name": "Boltzmann equation at a constant relaxation time, on HSE06's bands with spin–orbit coupling, as our own script fitted them to its levels and r²SCAN's", "program": "The DFT code and BoltzTraP2 26.3.1", "known_error": "In our tests on five undoped semimetals at 300 K, it had the wrong sign in two, and missed the measured coefficients by 8 to 79 μV/K, while it gave another, Fe₂VAl, a false gap of about 1 eV. In later tests with the DFT code on ScAs and WSi₂, whose bands overlap by over 1 eV, it had the right signs, and missed their small coefficients by up to 7 μV/K. Our only test on a doped crystal whose bands overlap by over 0.1 eV in r²SCAN was Cu₃SbSe₄, which is really a semiconductor, and there it missed measured coefficients by up to 370 μV/K."}, "notes": ["BoltzTraP2 interpolated the bands from 301 k-points that symmetry leaves distinct, and misses further points near the edges by about 2 meV.", "Each mass is that of one parabolic band with as many electrons and the same conductivity or Seebeck coefficient. Those are of the electrons alone, and count the undoped crystal's own among them.", "The values without an axis are for grains of all orientations side by side.", "While one sign of carrier conducts, the coefficient depends on how the relaxation time changes with energy, and not on its length. The second set of values has scattering in proportion to the density of states, which in doped crystals missed measurements by more, nearly always falling short, and sometimes had the wrong sign.", "The highest power factor is sought among the dopings of 10¹⁷ to 10²¹ per cm³ that give the coefficient the carriers' own sign, and leave the Fermi level within 0.5 eV of the gap.", "Doping only moves the Fermi level in the static crystal's bands, which is crude at 10²¹ per cm³. Phonon drag and polarons are left out, and whether the crystal can be so doped or so heated isn't calculated."], "caution": "Some of these results are doubtful; see the notes after them.", "values": {"net_doping_per_cm3": [1e+18, 1e+19, 1e+20, 1e+21], "seebeck_coefficient_microvolt_per_K": {"300 K": [-95, -272, -117, -26], "600 K": [-12, -74, -171, -49], "900 K": [-10, -33, -156, -73]}, "seebeck_coefficient_with_scattering_by_density_of_states_microvolt_per_K": {"300 K": [-5, -233, -97, -14], "600 K": [61, 4, -134, -23], "900 K": [67, 50, -86, -33]}, "seebeck_coefficient_by_axis_microvolt_per_K": {"a": {"300 K": [-18, -255, -112, -23], "600 K": [56, -6, -157, -49], "900 K": [55, 34, -118, -79]}, "c": {"300 K": [-422, -311, -126, -29], "600 K": [-338, -318, -196, -48], "900 K": [-312, -303, -231, -65]}}, "conductivity_over_relaxation_time_1e18_per_ohm_m_s": {"300 K": [0.29, 0.79, 7.5, 72], "600 K": [2.5, 2.6, 7.7, 70], "900 K": [6.1, 6.1, 9.2, 68]}, "conductivity_over_relaxation_time_by_axis_1e18_per_ohm_m_s": {"a": {"300 K": [0.35, 0.83, 7.5, 60], "600 K": [3.0, 3.0, 7.5, 60], "900 K": [7.5, 7.4, 9.3, 59]}, "c": {"300 K": [0.17, 0.7, 7.5, 95], "600 K": [1.3, 1.7, 8.0, 91], "900 K": [3.2, 3.6, 9.2, 85]}}, "undoped_seebeck_coefficient_microvolt_per_K": {"300 K": -6, "600 K": -4, "900 K": -7}, "undoped_seebeck_coefficient_with_scattering_by_density_of_states_microvolt_per_K": {"300 K": 69, "600 K": 67, "900 K": 69}, "undoped_seebeck_coefficient_by_axis_microvolt_per_K": {"a": {"300 K": 70, "600 K": 63, "900 K": 57}, "c": {"300 K": -435, "600 K": -340, "900 K": -312}}, "undoped_conductivity_over_relaxation_time_1e18_per_ohm_m_s": {"300 K": 0.29, "600 K": 2.5, "900 K": 6.1}, "undoped_conductivity_over_relaxation_time_by_axis_1e18_per_ohm_m_s": {"a": {"300 K": 0.36, "600 K": 3.1, "900 K": 7.5}, "c": {"300 K": 0.13, "600 K": 1.2, "900 K": 3.2}}, "undoped_carriers_of_each_sign_per_cm3": {"300 K": 1.9e+18, "600 K": 1.6e+19, "900 K": 4e+19}, "fermi_level_above_the_conduction_band_bottom_eV": {"300 K": [-0.07, -0.03, 0.06, 0.39], "600 K": [-0.08, -0.06, 0.04, 0.38], "900 K": [-0.09, -0.08, 0.01, 0.37]}, "conductivity_mass_in_electron_masses": {"300 K": [0.38, 0.38, 0.38, 0.39], "600 K": [0.38, 0.38, 0.38, 0.4], "900 K": [0.39, 0.39, 0.39, 0.42]}, "seebeck_mass_in_electron_masses": {"300 K": [1.0, 1.0, 0.94, 0.85], "600 K": [0.93, 0.93, 0.9, 0.82], "900 K": [0.9, 0.89, 0.89, 0.84]}, "highest_power_factor_over_relaxation_time_1e10_W_per_m_K2_s": {"300 K": 11, "600 K": 25, "900 K": 44}, "doping_at_that_power_factor_per_cm3": {"300 K": 6e+19, "600 K": 2e+20, "900 K": 4e+20}, "seebeck_coefficient_at_that_power_factor_microvolt_per_K": {"300 K": -150, "600 K": -126, "900 K": -119}, "gap_of_these_bands_eV": 0.13}, "structure": {"cell": {"a": 3.911, "c": 13.509}, "sites": [["Mg", "1a", 0, 0, 0], ["Mg", "2c", 0, 0, 0.2588], ["Cu", "2d", "1/3", "2/3", 0.1335], ["Zn", "2d", "1/3", "2/3", 0.5643], ["P", "2d", "1/3", "2/3", 0.3769], ["P", "2d", "1/3", "2/3", 0.8705]], "relaxed_in": "r²SCAN", "starting_structure": "a calculated one from the Open Quantum Materials Database"}, "ground_state": {"method": "r²SCAN", "program": "dft", "energy_above_hull_meV_per_atom": 27, "magnetic_order": "none"}, "notes_on_the_results": {"notes": ["The bands are r²SCAN's, corrected by a fit to HSE06's own levels at 37 k-points. Near the edges the fit misses a point that is left out of it by about 8 meV, on average.", "The bands have a gap of 0.13 eV, against an overlap of 0.15 eV in r²SCAN with spin–orbit coupling. A narrow gap or an overlap can change much with the method, and these results with it.", "Within 0.3 eV of their bottom, the conduction bands have minima at L (3 valleys). Valleys with a barrier of under 15 meV between them count as one.", "If the real crystal has a gap, even HSE06 may leave it too narrow or closed, since the structure was relaxed without one, which can move the bonds that set it.", "The undoped crystal's own electrons and holes change the coefficient by 10 μV/K or more up to 10¹⁹ per cm³ at 300 K, up to 10²⁰ at 600 K and up to 10²⁰ at 900 K, and the second set's often at heavier doping and lower temperature too. Those values hang on the gap, and on giving electrons and holes the same relaxation time.", "The undoped values hang on the gap, and the coefficient above all on the assumption that electrons and holes have the same relaxation time. At 300, 600 and 900 K the two sets disagree even in its sign, so the bands alone don't settle it.", "The remaining notes are on the crystal's structure and ground state.", "The ground state's bands, in r²SCAN, touch or overlap only slightly, and that functional can close a real gap."]}, "run_times": {"this_property": ["r²SCAN+SOC single point with band energies, 6 runs (11 atoms, 324 k-points): from 6 s (bands at 7 k-points) to 47 s (bands at 126 k-points) on 16 vCPUs, summing to 2.6 min.", "Gaussian-process model of a hybrid's correction to the bands, 3 runs: 1 s each on 4 vCPUs (Intel Xeon), summing to 3 s.", "HSE06+SOC single point with band energies, 2 runs (11 atoms, 36 k-points, light settings): 76 s (bands at 18 k-points) and 2.0 min (bands at 12 k-points) on 16 vCPUs (AMD EPYC).", "BoltzTraP2, band interpolation and Boltzmann transport (11 atoms, 7 bands, 301 irreducible k-points): 10 s on 4 vCPUs (Intel Xeon).", "BoltzTraP2, band interpolation and search for valleys (11 atoms, 7 bands, 301 irreducible k-points): 9 s on 4 vCPUs (Intel Xeon).", "Together these used 96 vCPU-minutes."]}}